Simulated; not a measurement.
{"formula": "LaMgIrSi2", "space_group": "I-4m2", "property": "band gap", "method": {"name": "HSE06, without phonons or spin–orbit coupling", "program": "dft", "known_error": "In our tests HSE06 closed several narrow gaps, of up to 0.3 eV, and an optical one of 0.75 eV. A zero can also be false where the real crystal has a lower symmetry."}, "caution": "The crystal's structure or ground state is in some doubt; see the notes after the results.", "values": {"band_gap_eV": 0.0, "band_gap_with_spin_orbit_eV": null}, "structure": {"cell": {"a": 4.158, "c": 10.799}, "sites": [["La", "2a", 0, 0, 0], ["Mg", "2c", 0, 0.5, 0.25], ["Ir", "2d", 0, 0.5, 0.75], ["Si", "4e", 0, 0, 0.3858]], "relaxed_in": "r²SCAN", "starting_structure": "a calculated one from the Open Quantum Materials Database"}, "ground_state": {"method": "r²SCAN", "program": "dft", "energy_above_hull_meV_per_atom": 81, "band_gap_eV": 0.0, "band_gap_with_spin_orbit_eV": 0.0, "magnetic_order": "none"}, "notes_on_the_results": {"notes": ["HSE06 with spin–orbit coupling wasn't run, since so plain a metal would have no gap with it either.", "The remaining notes are on the crystal's structure and ground state.", "Another structure of this formula, one from our own calculations in space group P4/nmm, lies 73 meV per atom below the crystal."]}, "run_times": {"this_property": ["HSE06 single point with band energies (5 atoms, 147 k-points, bands at 9 k-points): 17 s on 16 vCPUs (AMD EPYC)."]}}